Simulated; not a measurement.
{"formula": "BaSrTa2O7", "space_group": "Immm", "property": "vacancy", "of": {"defect": "Ta vacancy", "charge": 0}, "method": {"name": "r²SCAN supercell, relaxed in a fixed cell", "program": "dft", "known_error": "In 25 pure metals the vacancy's energy was 0.3 eV from the measured one on average and up to 1.1 eV off, and five vacancies other than O's in compounds with a gap were 0.2 to 1.1 eV too low; no alloy or metallic compound was checked, and of magnetic compounds only two oxides, whose O vacancies were 0.3 and 0.9 eV too high."}, "notes": ["It is in a supercell of 88 atoms that repeats every 11.1 Å.", "In the compound the chemical potential of Ta is at most its element's, and wherever it is lower, the vacancy costs less by as much.", "Only the neutral defect was calculated, though in a crystal with a gap a charged one may cost less.", "The values leave out spin–orbit coupling.", "The remaining notes are on the crystal's structure and ground state.", "The gap in r²SCAN is typically 20 to 30% too narrow, by our tests."], "caution": "Some of these results are doubtful; see the notes after them.", "structure": {"cell": {"a": 3.993, "b": 7.838, "c": 20.294}, "sites": [["Ba", "4i", 0, 0, 0.2378], ["Sr", "2a", 0, 0, 0], ["Sr", "2d", 0.5, 0, 0.5], ["Ta", "8l", 0, 0.2519, 0.3972], ["O", "4h", 0, 0.2129, 0.5], ["O", "4i", 0, 0, 0.3877], ["O", "4j", 0.5, 0, 0.0795], ["O", "8l", 0, 0.2464, 0.0924], ["O", "8l", 0, 0.2964, 0.3072]], "relaxed_in": "r²SCAN", "starting_structure": "a measured one from the Crystallography Open Database"}, "values": {"formation_energy_with_its_atom_put_in_its_element_eV": 15.63, "the_same_with_no_atom_moved_eV": 20.15, "element_as": "bcc Ta (space group Im-3m)", "change_of_net_moment_muB": 1.0}, "ground_state": {"method": "r²SCAN", "program": "dft", "energy_above_hull_meV_per_atom": 0, "magnetic_order": "none"}, "notes_on_the_results": {"notes": ["Relaxing moves the nearest atoms: 6 O by between 0.66 Å inwards and 0.27 Å outwards. That counts only the distance from the site, and the whole move is up to 1.64 Å. The distances that shorten by 0.4 Å or more, to under 3.6 Å, are 2 O–O from 2.84 to 1.35 Å, 1 O–Sr from 4.67 to 3.12 Å, 1 O–Ta from 3.98 to 3.22 Å, 1 O–Ta from 4.40 to 3.59 Å, 1 O–O from 2.79 to 2.22 Å, 1 O–O from 3.97 to 3.09 Å and 3 more, which may include new bonds.", "The crystal's gap in r²SCAN is 2.74 eV, and the vacancy leaves 1.0 empty states in it, about 0.8 eV above the valence band.", "Many real oxides, nitrides and halides trap a hole on one or two anions beside a cation's vacancy, and a functional without exact exchange tends to spread it. So such a vacancy's empty levels may lie much deeper in the gap, and nothing here shows that it is a shallow acceptor.", "One Ta lies 7.8 Å away, about as far as the supercell reaches, yet its bond to one O, which is 6.0 Å from the defect, goes from 2.01 to 2.13 Å. So the distortion may be that of the defect and its copies together, and a lone one's may differ. A learned potential (PET-OMat) gave DFT its first guess. It also pushed the atoms around this vacancy to look for other minima, and the lowest that it reached in that way led DFT to the same energy as another starting structure. From the undistorted crystal, DFT reached the same energy. Ten further starting structures for DFT had a new bond or two between the vacancy's anions, or one anion moved into the empty site. Those gave no clearly lower form. Also relaxed: the same site from a starting structure with bonded anions, 0.03 eV higher (its largest move is O's 1.67 Å and its shortest new contact is O–O at 1.30 Å); the same site from a starting structure with an anion in the empty site, 0.15 eV higher (its largest move is O's 1.79 Å and its shortest new contact is O–O at 1.29 Å); the same site from a starting structure with an anion in the empty site, 0.25 eV higher (its largest move is O's 1.58 Å and its shortest new contact is O–O at 1.30 Å); the same site from a starting structure with bonded anions, 0.88 eV higher; the same site from a starting structure with bonded anions, 0.92 eV higher; the same site from a starting structure with bonded anions, 1.07 eV higher; the same site from a starting structure with an anion in the empty site, 1.31 eV higher; the same site from a starting structure with bonded anions, 3.46 eV higher."]}, "run_times": {"this_property": ["The learned potential PET-OMat, relaxations of a supercell with a vacancy (87 atoms, 1 defect position): 2.8 min on 16 vCPUs (AMD EPYC).", "r²SCAN relaxation in a fixed cell, 27 runs (8 k-points): from 43 s (88 atoms, 6 steps) to 2.7 min (87 atoms, spin-polarised, 12 steps) on 16 vCPUs (AMD EPYC), summing to 51 min.", "r²SCAN single point, 28 runs (87 atoms, spin-polarised): from 44 s to 2.7 min (both of those: 8 k-points) on 16 vCPUs, summing to 32 min.", "r²SCAN single point, 2 runs (22 atoms): 9 s (32 k-points) and 16 s (72 k-points) on 4 vCPUs (AMD EPYC).", "Together these used 23 vCPU-hours.", "Its runs, timed or not, include those on the perfect crystal, but not any shared ones behind its element's energy."]}}